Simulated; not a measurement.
{"formula": "Pt2GaCrO8", "space_group": "Cmmm", "property": "lattice thermal conductivity", "of": {"temperature_K": 300}, "method": {"name": "the phonons' Boltzmann equation with three-phonon, four-phonon and isotope scattering but none by electrons or spins, and wave-like tunnelling between branches, on forces from r²SCAN", "program": "The DFT code, phono3py 4.13 and FourPhonon 1.3, with our own scripts for the force constants", "known_error": "In our test on six metals, against the lattice's part in published calculations that have the electrons' scattering, three came within 15% and three were about 2 to 4 times too high, and four carbides and nitrides that we checked for their high values were 4 to 9 times too high."}, "notes": ["The conductivity is a mean over directions, for the perfect lattice as it is at 0 K, whether or not that survives to this temperature.", "The force constants were fitted to the forces in 118 randomly displaced supercells, without the long-range forces of Born charges, which need a gap.", "The forces are those of the ferromagnetic state that was calculated, at 0 K. Heat that the spins carry is left out, and so is their scattering of phonons. That scattering would lower the lattice's part, above all where the spins are disordered.", "In r²SCAN the crystal has no gap, or one of under 0.1 eV. Heat that electrons carry, which is most of a good metal's, is left out, and so is their scattering of phonons. In our test, InAs, InSb and black phosphorus, whose calculated gaps are under 0.1 eV, came within 13% of their measured conductivities. Cu, TiC and θ-TaN came within 15% of the lattice's part in published calculations that have that scattering, but W was 4 times as high. Al was about 2 to 3.5 times as high as published even without it. TiN, HfN, TaC and NbC, which were checked for their high values, were 4 to 9 times as high as published lattice parts.", "The strongest bonds set the cubic forces' share, which says little of a loosely held atom.", "The carriers' medians are weighted by the heat that each mode carries, and that of the free path needn't be the product of the other two. These medians follow whichever modes still carry the heat, so more scattering can raise them.", "The carriers' speed along a direction is only its part that way, and the figures that name no direction are of the mean.", "Branches are counted from the lowest at each wavevector.", "The phonons' mesh has 686 wavevectors, and a listed mode's share of the heat is that of all its equivalent wavevectors together. The modes nearest Γ also stand for the longer waves that the mesh misses, so their shares, and those of the lowest frequencies, depend on the mesh.", "Tunnelling between branches is in the conductivity, and is left out of the shares of the heat and of the medians.", "The grains' walls are taken to scatter every phonon. The values by axis within one grain include tunnelling.", "The crystal is taken as perfectly ordered, and any mixing of its elements on one kind of site, as in a solid solution, would usually lower the conductivity, and greatly if their masses differ widely.", "An element's sites are numbered in the order in which the structure lists them.", "The heat capacity and the diffusivity too are the vibrations' alone.", "The supercells' electrons are smeared by 0.2 eV, which weakens any anomaly that comes from the Fermi surface.", "Wavevectors q are in the reciprocal axes of the conventional cell.", "The values leave out spin–orbit coupling.", "The remaining notes are on the crystal's structure and ground state.", "Without a U, r²SCAN can turn an insulating oxide or halide with moments into a metal.", "r²SCAN can give a metal moments that are too large, or that the real one lacks, and can choose the wrong order."], "caution": "Some of these results are doubtful; see the notes after them.", "structure": {"cell": {"a": 6.321, "b": 6.376, "c": 6.112}, "sites": [["Pt", "4k", 0, 0, 0.2512], ["Ga", "2b", 0.5, 0, 0], ["Cr", "2c", 0.5, 0, 0.5], ["O", "4i", 0, 0.1949, 0], ["O", "4j", 0, 0.2005, 0.5], ["O", "8o", 0.311, 0, 0.2567]], "relaxed_in": "r²SCAN", "starting_structure": "a calculated one, made by putting other elements into a structure from the Materials Project or the Crystallography Open Database and relaxing it with the learned potential PET-OMat"}, "values": {"conductivity_W_per_m_K": 34, "conductivity_by_axis_W_per_m_K": {"a": 27, "b": 21, "c": 52}, "isotopically_pure_conductivity_W_per_m_K": 34, "conductivity_in_100_nm_grains_W_per_m_K": 17, "conductivity_by_axis_within_one_100_nm_grain_W_per_m_K": {"a": 13, "b": 11, "c": 27}, "frequency_below_which_heat_is_carried_in_100_nm_grains_cm-1": {"50%": 125, "90%": 237}, "percent_of_heat_by_the_lowest_three_branches_in_100_nm_grains": 60, "lattice_thermal_diffusivity_mm2_per_s": 12, "isochoric_heat_capacity_MJ_per_m3_K": 2.89, "heat_carriers": {"median_free_path_nm": 84, "median_speed_km_per_s": 3.7, "median_lifetime_ps": 20, "percent_of_heat_capacity_that_carries_half_the_heat": 1.7}, "heat_carriers_along_the_best_direction": {"median_speed_km_per_s": 3.3, "median_lifetime_ps": 19, "percent_of_heat_capacity_that_carries_half_the_heat": 1.2}, "heat_carriers_along_the_worst_direction": {"median_speed_km_per_s": 2.5, "median_lifetime_ps": 20, "percent_of_heat_capacity_that_carries_half_the_heat": 0.66}, "frequency_below_which_heat_is_carried_cm-1": {"50%": 94, "90%": 206}, "percent_of_heat_by_frequency_cm-1": {"0 to 50": 16, "50 to 75": 22, "75 to 100": 15, "100 to 125": 14, "125 to 150": 12, "150 to 175": 6, "175 to 200": 5, "200 to 225": 4, "225 to 250": 2, "over 250": 5}, "percent_of_heat_by_branch": {"1": 28, "2": 25, "3": 22, "4": 6, "5": 6, "6": 1, "7 to 36": 12}, "modes_that_carry_the_most_heat": [{"branch": 2, "at": "q = (0, 0, 1/7)", "equivalent_wavevectors": 2, "frequency_cm-1": 33, "speed_km_per_s": 4.2, "lifetime_ps": 270, "percent_of_heat": 2.8}, {"branch": 3, "at": "q = (0, 0, 1/7)", "equivalent_wavevectors": 2, "frequency_cm-1": 60, "speed_km_per_s": 7.6, "lifetime_ps": 85, "percent_of_heat": 2.8}, {"branch": 2, "at": "q = (0, 1/7, 0)", "equivalent_wavevectors": 2, "frequency_cm-1": 31, "speed_km_per_s": 4.0, "lifetime_ps": 310, "percent_of_heat": 2.6}, {"branch": 1, "at": "q = (1/7, 0, 1/7)", "equivalent_wavevectors": 4, "frequency_cm-1": 36, "speed_km_per_s": 4.0, "lifetime_ps": 160, "percent_of_heat": 2.5}, {"branch": 2, "at": "q = (1/7, 0, 1/7)", "equivalent_wavevectors": 4, "frequency_cm-1": 51, "speed_km_per_s": 4.5, "lifetime_ps": 120, "percent_of_heat": 2.2}, {"branch": 3, "at": "q = (1/7, 1/7, 1/7)", "equivalent_wavevectors": 8, "frequency_cm-1": 85, "speed_km_per_s": 6.5, "lifetime_ps": 29, "percent_of_heat": 2.0}, {"branch": 3, "at": "q = (0, 1/7, 1/7)", "equivalent_wavevectors": 4, "frequency_cm-1": 79, "speed_km_per_s": 7.0, "lifetime_ps": 33, "percent_of_heat": 1.5}, {"branch": 3, "at": "q = (1/7, 1/7, 0)", "equivalent_wavevectors": 4, "frequency_cm-1": 62, "speed_km_per_s": 6.6, "lifetime_ps": 38, "percent_of_heat": 1.5}], "heat_capacity_weighted_anharmonic_linewidth_percent_of_frequency": 0.81, "cubic_forces_at_classical_thermal_displacements_percent_of_harmonic": 12, "four_phonon_percent_of_heat_carrying_phonons_scattering": 5, "tunnelling_percent_of_conductivity": 1}, "ground_state": {"method": "r²SCAN", "program": "dft", "energy_above_hull_meV_per_atom": 25, "magnetic_order": "ferromagnetic"}, "notes_on_the_results": {"notes": ["Its phonons live so long that scattering by electrons, which is left out, may well dominate. So the conductivity may be several times too high, and fall too fast with temperature.", "The conductivity would be 6% higher without four-phonon scattering, and unchanged in the relaxation-time approximation.", "Our own correction for the longest sound waves, which phono3py's mesh samples poorly, gives 11% of the conductivity.", "By the fitted force constants, the lowest optical mode at Γ is 131 cm⁻¹, with 100% of its kinetic energy on O (40% on O3 and 34% on O1); and the lowest mode of the waves that double the cell, at the zone-boundary point q = (1, 0, 0), is 82 cm⁻¹, moving the atoms mostly along a, with 63% of its kinetic energy on Pt, 18% on Ga and 14% on O. A mode can be low because its atoms are heavy, so these shares needn't show which atom is held most loosely.", "A separate calculation of its harmonic spectrum, by frozen waves, found no imaginary mode at its own wavevectors."]}, "run_times": {"this_property": ["Drawing of randomly displaced supercells: 2 s on 4 vCPUs (AMD EPYC).", "r²SCAN single point, 122 runs (spin-polarised): from 26 s (36 atoms, 48 k-points) to 2.1 min (60 atoms, 80 k-points) on 16 vCPUs, summing to 1.9 h.", "phono3py and FourPhonon, phonon Boltzmann transport with three-phonon scattering and randomly sampled four-phonon processes, after a fit of force constants to given forces (12 atoms, 686 three-phonon q-points): 5.0 min on 16 vCPUs (AMD EPYC).", "Together these used 32 vCPU-hours."]}}